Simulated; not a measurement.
{"formula": "CaAgAsO4", "space_group": "Cmcm", "property": "refractive index and optical absorption", "method": {"name": "r²SCAN by independent particles, moved to HSE06's gap, without excitons, local fields, phonons or spin–orbit coupling", "program": "dft", "known_error": "In our tests on 54 crystals with direct gaps over 1.2 eV, it missed the refractive index measured below the gap by 3% on average, while Abbe numbers were about a quarter too high, and absorption near the edge was often only half the measured."}, "notes": ["The onsets share the error of HSE06's gap. In our tests on 80 compounds of Cu or Ag, HSE06 missed the measured gap by 0.35 eV on average, and was usually too narrow.", "The remaining notes are on the crystal's structure and ground state.", "r²SCAN puts Cu's and Ag's filled d levels too high, so such a compound's gap is typically 0.8 to 1.5 eV too narrow, and can close."], "structure": {"cell": {"a": 5.834, "b": 9.414, "c": 7.067}, "sites": [["Ag", "4c", 0, 0.3139, 0.25], ["Ca", "4a", 0, 0, 0], ["As", "4c", 0, 0.6531, 0.25], ["O", "8f", 0, 0.2415, 0.5581], ["O", "8g", 0.2337, 0.5437, 0.25]], "relaxed_in": "r²SCAN", "starting_structure": "a calculated one from the Materials Project"}, "values": {"refractive_index_at_long_wavelengths": 1.82, "electronic_permittivity": 3.32, "refractive_index_at_589_nm": 1.85, "refractive_index_at_589_nm_by_polarisation": {"along a": 1.82, "along b": 1.87, "along c": 1.86}, "birefringence_at_long_wavelengths": 0.044, "birefringence_at_589_nm": 0.046, "abbe_number": 39, "onset_of_direct_absorption_at_1_per_μm_eV": 4.26, "onset_above_band_gap_eV": 1.14, "onset_of_direct_absorption_at_10_per_μm_eV": 5.43, "direct_absorption_at_589_nm_per_μm": 0, "efficiency_of_an_ideal_solar_cell_0.5_μm_thick_by_direct_absorption_percent": 0.0}, "ground_state": {"method": "r²SCAN", "program": "dft", "energy_above_hull_meV_per_atom": 0, "magnetic_order": "none"}, "notes_on_the_results": {"notes": ["Every transition is moved up by 1.32 eV, which makes the least direct gap 4.10 eV, as in HSE06. The band gap in HSE06 is 3.12 eV, and without phonons nothing is absorbed between the two.", "The transition across r²SCAN's least direct gap, at Γ, is forbidden or nearly so: its Kane energy 2|p|²/m is under 0.01 eV. The first transition at that point whose mean Kane energy is 1 eV or more lies 0.30 eV higher.", "The polarisations' onsets lie close together: their spread, from where one reaches 1 per μm to where all do, is 0.06 eV.", "Up to 11 eV, the mean ε₂, smoothed, has a peak of 3.7 at 9.9 eV.", "Sunlight (AM1.5G) offers 1.3 mA/cm² above the band gap of 3.12 eV, of which a film 500 nm thick on a mirror, with no reflection at its front, absorbs 0.0 by direct transitions. With only the radiative loss of a perfect absorber with that gap, a film's efficiency would be 0.0%. With so indirect a gap a real film also absorbs with a phonon's help, as silicon does, and could be far more efficient."]}, "run_times": {"this_property": ["HSE06 single point with band energies, 2 runs (14 atoms, 48 k-points): 23 s (bands at 2 k-points) and 32 s (bands at 1 k-point) on 16 vCPUs.", "r²SCAN single point with independent-particle optics, 2 runs (14 atoms, 96 k-points): 18 s (1 k-point for the optics, 33 empty bands) and 3.4 min (53 empty bands) on 4 vCPUs (AMD EPYC).", "Together these used 29 vCPU-minutes."]}}